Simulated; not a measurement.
{"formula": "CaNi(AsO4)(OH)", "space_group": "P2_12_12_1", "property": "lattice thermal conductivity", "of": {"temperature_K": 600}, "method": {"name": "the phonons' Boltzmann equation with three-phonon, four-phonon and isotope scattering but none by spins, and wave-like tunnelling between branches, on forces from r²SCAN+U", "program": "The DFT code, phono3py 4.13 and FourPhonon 1.3, with our own scripts for the force constants", "known_error": "In our test of r²SCAN near 300 K on 7 crystals with such strongly damped phonons, it was typically a factor of 1.4 from the measured value, and mostly too low. None of those was a metal or a magnet, or held hydrogen."}, "notes": ["The crystal is taken as perfectly ordered, and any mixing of its elements on one kind of site, as in a solid solution, would usually lower the conductivity, and greatly if their masses differ widely.", "The conductivity is a mean over directions, for the perfect lattice as it is at 0 K, whether or not that survives to this temperature.", "The force constants were fitted to the forces in 70 randomly displaced supercells, with Born charges found by perturbation theory with PBEsol+U, on the crystal as relaxed in that, with a U of 6.2 eV on Ni.", "The forces are those of the antiferromagnetic state that was calculated, at 0 K. Heat that the spins carry is left out, and so is their scattering of phonons. That scattering would lower the lattice's part, above all where the spins are disordered. In our test at 300 K, MnF₂, MnO and MnTe, and NiO and Fe₂O₃ with a U, came out at 0.7 to 1.4 times their measured conductivities, but Cr₂O₃ at 3.4 times.", "The strongest bonds set the cubic forces' share, which says little of a loosely held atom.", "The carriers' medians are weighted by the heat that each mode carries, and that of the free path needn't be the product of the other two. These medians follow whichever modes still carry the heat, so more scattering can raise them.", "Branches are counted from the lowest at each wavevector.", "The phonons' mesh has 175 wavevectors, and a listed mode's share of the heat is that of all its equivalent wavevectors together. The modes nearest Γ also stand for the longer waves that the mesh misses, so their shares, and those of the lowest frequencies, depend on the mesh.", "Tunnelling between branches is in the conductivity, and is left out of the shares of the heat and of the medians.", "Hydrogen's zero-point motion is large, and its effect on the force constants is left out. In our test, r²SCAN gave LiH 1.5 times its measured conductivity, and NaH 3 times a pressed pellet's.", "An element's sites are numbered in the order in which the structure lists them.", "The heat capacity and the diffusivity too are the vibrations' alone.", "Wavevectors q are in the reciprocal axes of the conventional cell.", "The remaining notes are on the crystal's structure and ground state.", "In our tests on oxides of divalent Mn or Ni, the gap in r²SCAN with a U was mostly too narrow, by up to 1.8 eV.", "r²SCAN+U can choose the wrong magnetic order, or give one to a crystal that really has none."], "caution": "Some of these results are doubtful; see the notes after them.", "values": {"conductivity_W_per_m_K": 2.1, "conductivity_by_axis_W_per_m_K": {"a": 2.1, "b": 1.9, "c": 2.4}, "isotopically_pure_conductivity_W_per_m_K": 2.1, "conductivity_in_100_nm_grains_W_per_m_K": 1.9, "conductivity_by_axis_within_one_100_nm_grain_W_per_m_K": {"a": 1.9, "b": 1.7, "c": 2.0}, "frequency_below_which_heat_is_carried_in_100_nm_grains_cm-1": {"50%": 70, "90%": 149}, "percent_of_heat_by_the_lowest_three_branches_in_100_nm_grains": 74, "lattice_thermal_diffusivity_mm2_per_s": 0.64, "isochoric_heat_capacity_MJ_per_m3_K": 3.3, "heat_carriers": {"median_free_path_nm": 11, "median_speed_km_per_s": 3.3, "median_lifetime_ps": 3.2, "percent_of_heat_capacity_that_carries_half_the_heat": 0.5}, "frequency_below_which_heat_is_carried_cm-1": {"50%": 66, "90%": 132}, "percent_of_heat_by_frequency_cm-1": {"0 to 50": 28, "50 to 75": 36, "75 to 100": 16, "100 to 125": 8, "125 to 150": 3, "150 to 175": 1, "175 to 200": 1, "200 to 225": 1, "over 225": 5}, "percent_of_heat_by_branch": {"1": 26, "2": 27, "3": 26, "4": 5, "5": 4, "6": 1, "7 to 108": 13}, "modes_that_carry_the_most_heat": [{"branch": 2, "at": "q = (1/7, 1/5, 0)", "equivalent_wavevectors": 4, "frequency_cm-1": 42, "speed_km_per_s": 3.3, "lifetime_ps": 17, "percent_of_heat": 5.1}, {"branch": 1, "at": "q = (1/7, 1/5, 1/5)", "equivalent_wavevectors": 8, "frequency_cm-1": 49, "speed_km_per_s": 3.3, "lifetime_ps": 8.8, "percent_of_heat": 4.6}, {"branch": 3, "at": "q = (0, 0, 1/5)", "equivalent_wavevectors": 2, "frequency_cm-1": 52, "speed_km_per_s": 6.8, "lifetime_ps": 6.8, "percent_of_heat": 4.3}, {"branch": 3, "at": "q = (1/7, 0, 1/5)", "equivalent_wavevectors": 4, "frequency_cm-1": 70, "speed_km_per_s": 6.1, "lifetime_ps": 4.4, "percent_of_heat": 4.2}, {"branch": 3, "at": "q = (0, 1/5, 1/5)", "equivalent_wavevectors": 4, "frequency_cm-1": 71, "speed_km_per_s": 5.8, "lifetime_ps": 3.8, "percent_of_heat": 3.4}, {"branch": 3, "at": "q = (1/7, 0, 0)", "equivalent_wavevectors": 2, "frequency_cm-1": 52, "speed_km_per_s": 6.2, "lifetime_ps": 5.3, "percent_of_heat": 3.1}, {"branch": 2, "at": "q = (0, 0, 1/5)", "equivalent_wavevectors": 2, "frequency_cm-1": 26, "speed_km_per_s": 3.4, "lifetime_ps": 18, "percent_of_heat": 3.0}, {"branch": 3, "at": "q = (0, 1/5, 0)", "equivalent_wavevectors": 2, "frequency_cm-1": 53, "speed_km_per_s": 5.7, "lifetime_ps": 5.1, "percent_of_heat": 2.9}], "heat_capacity_weighted_anharmonic_linewidth_percent_of_frequency": 6.1, "that_linewidth_without_four_phonon_scattering_percent": 3.5, "cubic_forces_at_classical_thermal_displacements_percent_of_harmonic": 24, "four_phonon_percent_of_heat_carrying_phonons_scattering": 12, "tunnelling_percent_of_conductivity": 32}, "structure": {"cell": {"a": 5.914, "b": 7.431, "c": 8.917}, "sites": [["Ca", "4a", 0.0252, 0.1307, 0.1705], ["Ni", "4a", 0.2444, 0.2576, 0.504], ["H", "4a", 0.0134, 0.9894, 0.4794], ["As", "4a", 0.0168, 0.6174, 0.6823], ["O", "4a", 0.0029, 0.1025, 0.4246], ["O", "4a", 0.0102, 0.938, 0.937], ["O", "4a", 0.0891, 0.7861, 0.5645], ["O", "4a", 0.2322, 0.1461, 0.726], ["O", "4a", 0.2435, 0.6022, 0.7984]], "relaxed_in": "r²SCAN+U (U = 2.4 eV on Ni)", "starting_structure": "a calculated one from the Materials Project"}, "ground_state": {"method": "r²SCAN+U", "program": "dft", "energy_above_hull_meV_per_atom": 0, "magnetic_order": "antiferromagnetic"}, "notes_on_the_results": {"notes": ["The conductivity would be 10% higher without four-phonon scattering, and unchanged in the relaxation-time approximation.", "Our own correction for the longest sound waves, which phono3py's mesh samples poorly, gives 13% of the conductivity.", "The grains' walls are taken to scatter every phonon. The conductivity in grains includes 0.67 W/(m K) of tunnelling, which was calculated again with the walls' scattering added to the modes' widths. The values by axis within one grain include tunnelling.", "Tunnelling isn't calculated again for the mean values without four-phonon scattering and with one isotope of each element, but is held at 0.67 W/(m K).", "By the fitted force constants, the lowest optical mode at Γ is 101 cm⁻¹, with 48% of its kinetic energy on As, 35% on O (14% on O5) and 16% on Ca; and the lowest mode of the waves that double the cell, at q = (0, 0, 1/2), is 62 cm⁻¹, moving the atoms mostly along b, with 31% of its kinetic energy on O, 28% on As, 23% on Ni and 18% on Ca. A mode can be low because its atoms are heavy, so these shares needn't show which atom is held most loosely.", "At 600 K its phonons are strongly damped. Heat then also shifts their frequencies, which is left out, and can change the value by a third or more.", "A separate calculation of its harmonic spectrum, by frozen waves, found no imaginary mode at its own wavevectors."]}, "run_times": {"this_property": ["Drawing of randomly displaced supercells: 6 s on 4 vCPUs (AMD EPYC).", "r²SCAN+U single point, 74 runs (spin-polarised): from 17 s (108 atoms, 4 k-points) to 3.3 min (180 atoms, 6 k-points) on 16 vCPUs, summing to 78 min.", "PBEsol+U single point (36 atoms, 24 k-points, spin-polarised): 40 s on 4 vCPUs (AMD EPYC).", "PBEsol+U single point (36 atoms, 120 k-points, spin-polarised): 50 s on 16 vCPUs (AMD EPYC).", "PBEsol+U relaxation (36 atoms, 24 k-points, spin-polarised, 6 steps): 26 s on 16 vCPUs (AMD EPYC).", "PBEsol+U single point with band energies, 2 runs (36 atoms, 120 k-points, spin-polarised): 63 s (bands at 36 k-points) and 92 s (bands at 67 k-points) on 16 vCPUs (AMD EPYC).", "PBEsol+U DFPT permittivity and Born charges with their ground state (36 atoms, 54 k-points, further k-points of its own for the field's response, spin-polarised): 3.4 min on 16 vCPUs (AMD EPYC).", "phono3py and FourPhonon, phonon Boltzmann transport with three-phonon scattering and randomly sampled four-phonon processes, after a fit of force constants to given forces (36 atoms, 175 three-phonon q-points): 12 min on 16 vCPUs (Intel Xeon).", "Together these used 26 vCPU-hours."]}}